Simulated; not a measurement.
{"formula": "Li3AgH4", "space_group": "Pmn2_1", "property": "refractive index and optical absorption", "method": {"name": "r²SCAN by independent particles, moved to HSE06's gap, without excitons, local fields, phonons or spin–orbit coupling", "program": "dft", "known_error": "In our tests on 54 crystals with direct gaps over 1.2 eV, it missed the refractive index measured below the gap by 3% on average, while Abbe numbers were about a quarter too high, and absorption near the edge was often only half the measured."}, "notes": ["The onsets share the error of HSE06's gap. In our tests on 80 compounds of Cu or Ag, HSE06 missed the measured gap by 0.35 eV on average, and was usually too narrow.", "The remaining notes are on the crystal's structure and ground state.", "The gap in r²SCAN is typically 20 to 30% too narrow, by our tests."], "structure": {"cell": {"a": 6.191, "b": 5.372, "c": 4.881}, "sites": [["Li", "2a", 0, 0.1458, 0], ["Li", "4b", 0.2488, 0.3275, 0.4997], ["Ag", "2a", 0, 0.8217, 0.5027], ["H", "2a", 0, 0.1526, 0.6057], ["H", "2a", 0, 0.8201, 0.1243], ["H", "4b", 0.2494, 0.3332, 0.1069]], "relaxed_in": "r²SCAN", "starting_structure": "a calculated one from the Alexandria database"}, "values": {"refractive_index_at_long_wavelengths": 2.02, "electronic_permittivity": 4.1, "refractive_index_at_589_nm": 2.12, "refractive_index_at_589_nm_by_polarisation": {"along a": 2.09, "along b": 2.1, "along c": 2.16}, "birefringence_at_long_wavelengths": 0.054, "birefringence_at_589_nm": 0.067, "abbe_number": 15, "onset_of_direct_absorption_at_1_per_μm_eV": 3.78, "onset_above_band_gap_eV": 0.22, "onset_of_direct_absorption_at_10_per_μm_eV": 4.38, "direct_absorption_at_589_nm_per_μm": 0, "efficiency_of_an_ideal_solar_cell_0.5_μm_thick_by_direct_absorption_percent": 0.3}, "ground_state": {"method": "r²SCAN", "program": "dft", "energy_above_hull_meV_per_atom": 48, "magnetic_order": "none"}, "notes_on_the_results": {"notes": ["Every transition is moved up by 0.57 eV, which makes the least direct gap 3.73 eV, as in HSE06. The band gap in HSE06 is 3.56 eV, and without phonons nothing is absorbed between the two.", "The transition across r²SCAN's least direct gap, at Γ, is weak: its Kane energy 2|p|²/m is 0.21 eV, as a mean over polarisations (0.00 along a, 0.64 along b and 0.00 along c). The first transition at that point whose mean Kane energy is 1 eV or more lies 0.84 eV higher.", "Some polarisation reaches 1 per μm at 3.73 eV, and at 4.19 eV all of them do, a spread of 0.45 eV. By axis, it is first reached at 4.04 eV along a, 3.73 eV along b and 4.19 eV along c.", "Up to 11 eV, the mean ε₂, smoothed by 0.1 eV, has a peak of 8.2 at 5.2 eV."]}, "run_times": {"this_property": ["HSE06 single point with band energies, 2 runs (16 atoms, 36 k-points): 5 s (bands at 4 k-points) and 12 s (bands at 1 k-point) on 16 vCPUs.", "r²SCAN single point with independent-particle optics (16 atoms, 120 k-points, 60-point k-mesh for the optics, 72 bands, k·p interpolation between the k-points): 46 s on 4 vCPUs (Intel Xeon).", "r²SCAN single point with independent-particle optics (16 atoms, 120 k-points, 1 k-point for the optics, 24 empty bands): 18 s on 4 vCPUs (Intel Xeon).", "Together these used 8.8 vCPU-minutes."]}}